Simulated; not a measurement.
{"formula": "TaCoB3", "space_group": "Cmcm", "property": "plasma frequency and Fermi velocity", "method": {"name": "r²SCAN", "program": "The DFT code and BoltzTraP2 26.3.1", "known_error": "In our tests on 28 metals, its plasma frequencies missed the measured ones by 13% in the median and were mostly too high, most of all in the magnets Fe and FeSn, at 1.7 and 2.6 times the measured."}, "notes": ["BoltzTraP2 interpolated the bands from 396 irreducible k-points. The sums over the Fermi surface are at 300 K, without spin–orbit coupling. The plasma frequency is Drude's, unscreened. All electrons are taken to have one mean free path λ, which isn't calculated. Correlations that make electrons heavier are left out.", "The remaining notes are on the crystal's structure and ground state.", "r²SCAN puts the magnetic metals Cr, Fe and Co too low in energy beside many of their compounds, so one that has been made can seem unstable, most of all where that element is among its competing phases."], "values": {"plasma_frequency_eV": 4.03, "rms_fermi_velocity_1e5_m_per_s": 4.79, "resistivity_times_mean_free_path_1e-16_ohm_m2": 15.1, "lowest_plasma_frequency_eV": 3.47, "highest_plasma_frequency_eV": 4.67, "resistivity_times_mean_free_path_along_best_axis_1e-16_ohm_m2": 11.2, "resistivity_times_mean_free_path_along_worst_axis_1e-16_ohm_m2": 21.3}, "structure": {"cell": {"a": 3.178, "b": 17.725, "c": 3.053}, "sites": [["Ta", "4c", 0, 0.077, 0.25], ["Co", "4c", 0, 0.7947, 0.25], ["B", "4c", 0, 0.3701, 0.25], ["B", "4c", 0, 0.4743, 0.25], ["B", "4c", 0, 0.6824, 0.25]], "relaxed_in": "r²SCAN", "starting_structure": "a calculated one from the Alexandria database"}, "ground_state": {"method": "r²SCAN", "program": "dft", "energy_above_hull_meV_per_atom": 25, "magnetic_order": "none"}, "notes_on_the_results": {"notes": ["The plasma frequency is 4.67 eV along c, 3.84 along a and 3.47 along b, with a root mean square of 4.03. On their own k-mesh, these sums have 0.23 states per eV and atom at the Fermi level.", "The resistivity times λ is 11.2 × 10⁻¹⁶ Ω m² along c, 15.8 along a and 21.3 along b, with a harmonic mean of 15.1."]}, "run_times": {"this_property": ["r²SCAN single point with band energies (10 atoms, 528 k-points, bands at 160 k-points): 15 s on 4 vCPUs (AMD EPYC).", "r²SCAN single point with band energies, 2 runs (10 atoms, 528 k-points): 8 s (bands at 320 k-points) and 11 s (bands at 396 k-points) on 16 vCPUs (AMD EPYC).", "BoltzTraP2, band interpolation and Boltzmann transport, 2 runs (10 atoms, 4 bands): 4 s (160 irreducible k-points) and 5 s (396 irreducible k-points) on 4 vCPUs (AMD EPYC).", "Together these used 6.7 vCPU-minutes."]}}